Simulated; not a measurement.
{"formula": "LaZrAs", "space_group": "P4/nmm", "property": "magnetic moments under pressure", "method": {"name": "r²SCAN+rVV10, from cells of slightly less and more volume with the shape and atoms relaxed, at 0 K", "program": "dft", "known_error": "In our tests of r²SCAN on three strongly magnetic metals, the net moment's fall with pressure was within 12% of the measured one in two of them, but three times too small in YFe₂, and in 29 crystals whose d ln m/d ln V was 1 or more, another meta-GGA found no magnetic order in half, and typically differed by a factor of two in the rest."}, "notes": ["The remaining notes are on the crystal's structure and ground state.", "r²SCAN+rVV10 can give a metal moments that are too large, or that the real one lacks, and can choose the wrong order."], "caution": "The crystal's structure or ground state is in some doubt; see the notes after the results.", "structure": {"origin_choice": 2, "cell": {"a": 4.202, "c": 8.442}, "sites": [["La", "2c", 0.25, 0.25, 0.3562], ["Zr", "2a", 0.75, 0.25, 0], ["As", "2c", 0.25, 0.25, 0.7661]], "relaxed_in": "r²SCAN+rVV10", "starting_structure": "a calculated one from the Alexandria database"}, "values": {"log_moment_slope_with_log_volume": 1.15, "hydrostatic_bulk_modulus_GPa": 78.7}, "ground_state": {"method": "r²SCAN+rVV10", "program": "dft", "energy_above_hull_meV_per_atom": 70, "magnetic_order": "antiferromagnetic", "kind_of_order_is_decided_in_this_method": false}, "notes_on_the_results": {"notes": ["With 2% less and more volume (steps of 0.02 in ln V), and the shape and atoms relaxed, in the same magnetic order, the pressure changes by +1.66 and −1.49 GPa, which is a bulk modulus of 78.7 GPa. Each 1% of volume changes a by 0.27% and c by 0.46%.", "The integral of the spin density's size, which is 0.22 μB per atom, changes by −2.36% when squeezed and by +2.23% when stretched, so d ln m/d ln V is 1.15.", "The remaining notes are on the crystal's structure and ground state.", "The magnetic order is undecided, since the lowest states are too close to rank with confidence."]}, "run_times": {"this_property": ["r²SCAN+rVV10 relaxation in a fixed cell, 5 runs (12 atoms, 288 k-points, spin-polarised): from 30 s (2 steps) to 52 s (4 steps) on 16 vCPUs (AMD EPYC), summing to 3.1 min."]}}